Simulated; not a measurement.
{"formula": "CaAg2US4", "space_group": "Cm", "property": "band gap", "method": {"name": "HSE06, without phonons or spin–orbit coupling", "program": "dft", "known_error": "We have no test on such magnets, and in our tests on four magnetic dioxides of actinides HSE06 missed the measured gap by 0.3 eV on average."}, "notes": ["HSE06 with spin–orbit coupling isn't set up here for magnets.", "Spin–orbit coupling, which is left out, splits a partly filled f shell, and may change this gap markedly.", "Coordinates of k are in the reciprocal axes of the conventional cell.", "The remaining notes are on the crystal's structure and ground state.", "A partly filled 5f shell has several states in r²SCAN, and a calculation can end in one that is up to 0.1 eV per atom above the lowest, with another gap and another ranking of the magnetic orders. An order of the 5f electrons can distort a crystal far more here than it really does: in our tests it strained a cubic one by 3.5%.", "The ground state's moments on uranium are the spins alone, without the orbital moments that spin–orbit coupling brings. The real moments on uranium, and their order, may be quite different, or they may vanish.", "r²SCAN puts the filled 5f levels of uranium too high and the empty ones too low, so the real gap may be much wider than r²SCAN's.", "The ground state's two gaps alone don't show whether spin–orbit coupling has inverted the bands.", "r²SCAN can choose the wrong magnetic order, or give one to a crystal that really has none."], "structure": {"cell": {"a": 13.128, "b": 5.477, "c": 10.954, "beta": 115}, "sites": [["Ag", "2a", 0, 0, 0], ["Ag", "2a", 0.062, 0, 0.5216], ["Ag", "2a", 0.2368, 0, 0.8751], ["Ag", "2a", 0.316, 0, 0.4063], ["Ca", "2a", 0.5288, 0, 0.7664], ["Ca", "2a", 0.5304, 0, 0.2625], ["U", "2a", 0.7785, 0, 0.638], ["U", "2a", 0.7805, 0, 0.1419], ["S", "2a", 0.0034, 0, 0.2507], ["S", "2a", 0.0055, 0, 0.7519], ["S", "2a", 0.2915, 0, 0.6472], ["S", "2a", 0.2929, 0, 0.1464], ["S", "2a", 0.5519, 0, 0.5261], ["S", "2a", 0.5581, 0, 0.0287], ["S", "2a", 0.7681, 0, 0.387], ["S", "2a", 0.7679, 0, 0.8821]], "relaxed_in": "r²SCAN", "starting_structure": "a calculated one from the Alexandria database"}, "values": {"band_gap_eV": 1.66, "gap_type": "direct", "valence_top_at": "zone-boundary point k = (0.5, 0.5, 0)", "conduction_bottom_at": "zone-boundary point k = (0.5, 0.5, 0)", "least_direct_gap_eV": 1.66, "band_gap_with_spin_orbit_eV": null}, "ground_state": {"method": "r²SCAN", "program": "dft", "energy_above_hull_meV_per_atom": 26, "band_gap_eV": 0.51, "band_gap_with_spin_orbit_eV": 0.32, "magnetic_order": "ferromagnetic", "kind_of_order_is_decided_in_this_method": false}, "notes_on_the_results": {"notes": ["Both edges belong to the majority spin.", "The conduction bands are as low at a point near k = (0.66, 0.46, −0.33), to within 0.01 eV.", "The remaining notes are on the crystal's structure and ground state.", "The crystal's relaxation began in space group I-4m2 with 8 atoms in the primitive cell, and didn't keep that symmetry."]}, "run_times": {"this_property": ["HSE06 single point with band energies, 2 runs (16 atoms, 24 k-points, bands at 7 k-points, spin-polarised): 20 to 32 min each on 16 vCPUs (Intel Xeon).", "PBEsol+U single point, 2 runs (16 atoms, 12 k-points, spin-polarised): 87 s to 7.3 min each on 4 vCPUs (Intel Xeon).", "PBEsol+U search for the lowest filling of the orbitals (16 atoms, 12 k-points, spin-polarised, light settings): 14 min on 4 vCPUs (Intel Xeon).", "Together these used 15 vCPU-hours."]}}